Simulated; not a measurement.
{"formula": "ZnSnF6", "space_group": "R-3", "property": "surface energy and band edges", "of": {"face": "(0 0 0 1)", "termination": "half a plane of Zn, with 3 F at 1.18 Å beneath it as cut"}, "method": {"name": "r²SCAN on a slab, with HSE06 for the band edges that are marked so", "program": "dft", "known_error": "In our tests on ten faces, ionisation energies were on average 0.4 eV off in HSE06 and 0.8 in r²SCAN, and up to 1.1 and 1.7 too low (MgO), and seven faces' affinities 0.3 and 0.4 eV off on average, and up to 0.9 and 1.2; the surface energy is untested."}, "notes": ["The band edges are the crystal's own, and leave out the face's states in the gap.", "The cut leaves half of one plane on each side, and a face that ends in a whole plane can have very different values.", "The cut breaks 13.1 Zn–F (2.02 Å) bonds per nm², for the two new faces together.", "The slab is bare and stoichiometric. A learned potential (PET-OMat) chose its cut and starting positions, from which r²SCAN relaxed it, with its middle held. A reconstruction may have been missed.", "The values leave out spin–orbit coupling.", "The remaining notes are on the crystal's structure and ground state.", "The gap of a halide in r²SCAN is typically 25 to 35% too narrow, by our tests."], "caution": "Some of these results are doubtful; see the notes after them.", "structure": {"cell": {"a": 5.137, "c": 13.936}, "sites": [["Zn", "3a", 0, 0, 0], ["Sn", "3b", 0, 0, 0.5], ["F", "18f", 0.0037, 0.373, 0.2488]], "relaxed_in": "r²SCAN", "starting_structure": "a calculated one from the Materials Project", "slab": {"atoms": 80, "thickness_A": 23.2, "surface_cell": {"a": 5.14, "b": 8.9, "gamma": 90.0}}}, "values": {"surface_energy_J_per_m2": 0.7, "ionisation_energy_eV": 10.67, "electron_affinity_eV": 6.02, "ionisation_energy_hse06_eV": 12.08, "electron_affinity_hse06_eV": 5.72, "gap_at_face_eV": 4.17, "filled_surface_states_above_valence_top_eV": 0.48, "tensile_surface_stress_averaged_over_directions_N_per_m": 0.1, "outer_atoms_move_out_from_slab_middle_A": {"Zn": -2.24}}, "ground_state": {"method": "r²SCAN", "program": "dft", "energy_above_hull_meV_per_atom": 0, "magnetic_order": "none"}, "notes_on_the_results": {"notes": ["Relaxing forms new Zn–F bonds of 2.06 Å in place of severed ones.", "It moves Zn atoms by up to 2.2 Å, so the values are of a face that has rearranged, and may no longer end as it was cut."]}, "run_times": {"this_property": ["The learned potential PET-OMat, first guess at the structure, which DFT may not use (8 atoms): 17 s on 4 vCPUs (AMD EPYC).", "The learned potential PET-OMat, screening and relaxations of candidate slabs, 3 runs (at most 128 atoms): from 85 s (1 face) to 9.7 min (14 faces) on 16 vCPUs (AMD EPYC), summing to 13 min.", "r²SCAN relaxation in a fixed cell, 6 runs (cell with vacuum): from 14 s (24 atoms, 12 k-points, 5 steps) to 42 s (80 atoms, 8 k-points, 5 steps) on 16 vCPUs (AMD EPYC), summing to 2.5 min.", "r²SCAN single point, 6 runs: from 7 s (8 atoms, 108 k-points) to 20 s (32 atoms, 6 k-points, cell with vacuum) on 4 vCPUs (AMD EPYC), summing to 88 s.", "r²SCAN single point, 6 runs (cell with vacuum): from 11 s (48 atoms, 6 k-points) to 28 s (80 atoms, 12 k-points) on 16 vCPUs (AMD EPYC), summing to 1.7 min.", "r²SCAN single point with band energies, 3 runs (cell with vacuum): from 33 s (40 atoms, 16 k-points, bands at 38 k-points) to 63 s (80 atoms, 12 k-points, bands at 29 k-points) on 16 vCPUs (AMD EPYC), summing to 2.3 min.", "r²SCAN single point with band energies (8 atoms, 4×4×4 k-mesh, bands at 1 k-point): 6 s on 4 vCPUs (AMD EPYC).", "HSE06 single point (8 atoms, 4×4×4 k-mesh): 7 s on 16 vCPUs (AMD EPYC).", "HSE06 single point, 3 runs (cell with vacuum): from 2.7 min (24 atoms, 9 k-points) to 12 min (48 atoms, 6 k-points) on 16 vCPUs (AMD EPYC), summing to 18 min.", "Together these used 10 vCPU-hours.", "These runs were for 3 cuts of its faces together."]}}